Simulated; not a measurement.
{"formula": "Co3Se4", "space_group": "Fd-3m", "property": "Bader charges", "method": {"name": "r²SCAN, with Bader's analysis of the density", "program": "our DFT code", "known_error": "In our tests on over 100 crystals, our DFT code's and VASP's mean charges of an element differed by 0.01 e in the median, and by about 0.3 e at most, in perchlorates, where our DFT code's match a calculation with all the electrons."}, "notes": ["Sites are numbered by element in the order of the structure's list, and are given only where an element's atoms differ by 0.05 e or more.", "A Bader charge is not an oxidation state: in a salt it's usually smaller, and in an alloy it also counts how the atoms share the space.", "Our own script averages the atoms' charges, and gives any maximum of the density on a bond between two like atoms of a non-metal or metalloid to those atoms.", "The remaining notes are on the crystal's structure and ground state.", "r²SCAN's large moments can open a gap in a chalcogenide or pnictide of Fe, Co or Ni that is really a metal, as FeSe is, though a real gap may also be over twice as wide.", "r²SCAN can choose the wrong magnetic order, or give one to a crystal that really has none."], "caution": "The crystal's structure or ground state is in some doubt; see the notes after the results.", "values": {"mean_charges_e": {"Co": 0.63, "Se": -0.47}, "charges_of_unlike_sites_e": {"Co1": 0.69, "Co2": 0.6}, "mean_basin_volumes_Å3": {"Co": 11.6, "Se": 22.4}}, "structure": {"origin_choice": 2, "cell": {"a": 9.983}, "sites": [["Co", "8a", 0.125, 0.125, 0.125], ["Co", "16d", 0.5, 0.5, 0.5], ["Se", "32e", 0.2618, 0.2618, 0.2618]], "relaxed_in": "r²SCAN", "starting_structure": "a calculated one from the Materials Project"}, "ground_state": {"method": "r²SCAN", "program": "our DFT code", "energy_above_hull_meV_per_atom": 0, "magnetic_order": "antiferromagnetic", "kind_of_order_is_decided_in_this_method": false}, "notes_on_the_results": {"notes": ["The remaining notes are on the crystal's structure and ground state.", "The magnetic order is undecided, since the states that were compared may fill their orbitals differently."]}, "run_times": {"this_property": ["Our DFT code, r²SCAN single point with Bader charges (14 atoms, 6×6×6 k-mesh, spin-polarised): 79 s on 4 vCPUs (Intel Xeon)."]}}